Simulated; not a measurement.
{"formula": "LaAgZnGe2", "space_group": "I-4m2", "property": "plasma frequency and Fermi velocity", "method": {"name": "r²SCAN", "program": "The DFT code and BoltzTraP2 26.3.1", "known_error": "In our tests on 28 metals, its plasma frequencies missed the measured ones by 13% in the median and were mostly too high, most of all in the magnets Fe and FeSn, at 1.7 and 2.6 times the measured."}, "notes": ["BoltzTraP2 interpolated the bands from 3159 irreducible k-points. The sums over the Fermi surface are at 300 K, without spin–orbit coupling. The plasma frequency is Drude's, unscreened. All electrons are taken to have one mean free path λ, which isn't calculated. Correlations that make electrons heavier are left out."], "structure": {"cell": {"a": 4.332, "c": 10.876}, "sites": [["La", "2a", 0, 0, 0], ["Ag", "2c", 0, 0.5, 0.25], ["Zn", "2d", 0, 0.5, 0.75], ["Ge", "4e", 0, 0, 0.3853]], "relaxed_in": "r²SCAN", "starting_structure": "a calculated one from the Alexandria database"}, "values": {"plasma_frequency_eV": 4.27, "rms_fermi_velocity_1e5_m_per_s": 5.36, "resistivity_times_mean_free_path_1e-16_ohm_m2": 16.3, "lowest_plasma_frequency_eV": 3.85, "highest_plasma_frequency_eV": 5.0, "resistivity_times_mean_free_path_along_best_axis_1e-16_ohm_m2": 11.4, "resistivity_times_mean_free_path_along_worst_axis_1e-16_ohm_m2": 20.7}, "ground_state": {"method": "r²SCAN", "program": "dft", "energy_above_hull_meV_per_atom": 23, "magnetic_order": "none"}, "notes_on_the_results": {"notes": ["The plasma frequency is 3.85 eV in the ab plane and 5.00 along c, with a root mean square of 4.27. On their own k-mesh, these sums have 0.50 states per eV and atom at the Fermi level.", "The resistivity times λ is 20.7 × 10⁻¹⁶ Ω m² in the ab plane and 11.4 along c, with a harmonic mean of 16.3."]}, "run_times": {"this_property": ["r²SCAN single point with band energies, 6 runs (5 atoms, 512 k-points): from 15 s (bands at 89 k-points) to 35 s (bands at 320 k-points) on 4 vCPUs (AMD EPYC), summing to 2.8 min.", "r²SCAN single point with band energies, 4 runs (5 atoms, 512 k-points): from 11 s (bands at 444 k-points) to 22 s (bands at 1,579 k-points) on 16 vCPUs (AMD EPYC), summing to 66 s.", "BoltzTraP2, band interpolation and Boltzmann transport, 5 runs (5 atoms, 3 bands): from 6 s (89 irreducible k-points) to 96 s (3,159 irreducible k-points) on 4 vCPUs (AMD EPYC), summing to 2.2 min.", "Together these used 37 vCPU-minutes."]}}